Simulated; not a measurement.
{"formula": "Tl3Tb2HoSe6", "space_group": "C2/m", "property": "orbital make-up of the electronic states", "method": {"name": "r²SCAN+rVV10, with Löwdin's projections of the states", "program": "our DFT code", "known_error": "In our tests on 61 crystals, our DFT code and VASP agreed within 0.05 eV on a centre and 1 point on a share nine times in ten, but another choice of orbitals often changes a share by 10 to 60% of itself, and typically moves a centre by 0.1 eV, or by 0.3 for an early metal's d and 0.7 for a metal's p."}, "notes": ["Our DFT code projects the states on free atoms' orbitals, made orthogonal by Löwdin's method, and our own script averages over energy, so counts and shares are approximate.", "A shell's centre is the mean energy of the middle 80% of its filled states, over all its element's atoms, and its marks are the means around their 10% and 90% points. Its count includes its share of the bonds, so a formally empty shell has one too.", "Energies are from the valence-band top, and states are counted down to −17 eV. A shell may have gaps between its marks, so its centre is a mean and needn't be a level. Weight in a distant band can pull a mark far out, and the centre too.", "The shares of the highest filled and the lowest empty state are means over any states that are degenerate with them. Those within 0.3 eV can differ, since a flatter band nearby can outweigh that state.", "The rest of the states lies in shells that aren't named, such as most elements' outer s, or in no orbital, as between the atoms. Most metals' empty p shells aren't projected on, so their neighbours' counts and shares take in part of that weight.", "The d shells of Tb and Ho are wide enough to take in part of the neighbours' states, so their weight in the filled states can be too high.", "These states are calculated without spin–orbit coupling, which would split Se 4p and Tl 6p.", "The remaining notes are on the crystal's structure and ground state.", "Tb and Ho are calculated as trivalent, with their 4f electrons held in the core, so those moments and levels are left out. Their PAW files are pslibrary's, regenerated with an added f projector that was set by agreement with VASP.", "The gap in r²SCAN+rVV10 is typically 20 to 30% too narrow, by our tests.", "The ground state's values with spin–orbit coupling are our DFT code's without it, plus the changes that VASP finds in r²SCAN, since our DFT code can't add it with our PAW files that hold 4f electrons in the core."], "structure": {"cell": {"a": 7.161, "b": 12.405, "c": 8.055, "beta": 107.24}, "sites": [["Tl", "2a", 0, 0, 0], ["Tl", "4g", 0, 0.3328, 0], ["Tb", "4h", 0, 0.1666, 0.5], ["Ho", "2d", 0, 0.5, 0.5], ["Se", "4i", 0.238, 0, 0.7065], ["Se", "8j", 0.2342, 0.3345, 0.706]], "relaxed_in": "r²SCAN+rVV10", "starting_structure": "a calculated one from the Alexandria database"}, "values": {"filled_shells": {"Tl 6s": {"electrons_per_atom": 1.9, "centre_eV": -4.99, "lower_mark_eV": -6.4, "upper_mark_eV": -1.6}, "Tl 6p": {"electrons_per_atom": 0.9, "centre_eV": null, "lower_mark_eV": null, "upper_mark_eV": -2.3}, "Tb 5d": {"electrons_per_atom": 1.8, "centre_eV": null, "lower_mark_eV": null, "upper_mark_eV": -1.8}, "Ho 5d": {"electrons_per_atom": 1.8, "centre_eV": null, "lower_mark_eV": null, "upper_mark_eV": -1.8}, "Se 4p": {"electrons_per_atom": 4.6, "centre_eV": -2.72, "lower_mark_eV": -4.5, "upper_mark_eV": -1.5}}, "shares_within_0.3_eV_of_the_valence_band_top_percent": {"Se 4p": 75, "Tl 6s": 21, "Tl 6p": 1, "Tb 5d": 1, "the rest": 2}, "shares_within_0.3_eV_of_the_conduction_band_bottom_percent": {"Tb 5d": 41, "Tl 6p": 19, "Ho 5d": 17, "Se 4p": 10, "Tl 6s": 1, "the rest": 11}, "shares_of_the_highest_filled_state_percent": {"Se 4p": 77, "Tl 6s": 22, "the rest": 1}, "shares_of_the_lowest_empty_state_percent": {"Tb 5d": 49, "Ho 5d": 21, "Se 4p": 10, "Tl 6p": 8, "the rest": 12}}, "ground_state": {"method": "r²SCAN+rVV10", "program": "our DFT code", "energy_above_hull_meV_per_atom": 0, "magnetic_order_without_4f_moments": "none"}, "notes_on_the_results": {"notes": ["Part of Tl 6p lies far down, among the s bands, which pull its lower mark down to −12.9 eV, and can pull its centre too, which comes out at −5.05 eV, so neither is given as a value.", "Part of Tb 5d lies far down, among the s bands, which pull its lower mark down to −11.7 eV, and can pull its centre too, which comes out at −3.72 eV, so neither is given as a value.", "Part of Ho 5d lies far down, among the s bands, which pull its lower mark down to −12.0 eV, and can pull its centre too, which comes out at −3.79 eV, so neither is given as a value."]}, "run_times": {"this_property": ["Our DFT code, r²SCAN+rVV10 single point with density of states (12 atoms, 100 k-points, 800-point k-mesh for the density of states): 93 s on 16 vCPUs (Intel Xeon)."]}}